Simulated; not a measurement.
{"film": "amorphous In–Ga oxide (In:Ga = 2:1)", "defect": "one added H", "method": "Plane-wave PAW DFT in VASP 6.6.1, with the potentials In_d, Ga_d_GW, Zn, O and H, at 450 eV, in a periodic amorphous cell of about 72 metal atoms, made self-consistent at the one k-point (¼, ¼, ¼). Each run begins with a rough one in PBEsol, which in a charged cell gives a BRMIX warning, as it starts from neutral atoms. Every run is a single point at a structure that r²SCAN relaxed in our DFT code, in a cell that a learned potential had quenched. A defect's structure is a minimum from a search about one site. It needn't be the lowest there, nor its charge the stable one. The cell has one defect for about 100 O, and a uniform background cancels any charge. Its O are matched to the perfect film's by the least movement, which also names any vacant site, and a distance from the defect is from the nearest of that site and its H. r²SCAN and LAK are meta-GGAs, and HSE06 is a screened hybrid. A shift is a core electron's binding energy, as XPS sees it, less its element's mean in the perfect cell. An initial-state shift has no hole, and is that of the depth of r²SCAN's 1s level, for the metals too. A shift with the hole comes from the cost in total energy of taking an electron from one atom's O 1s, In 3d, Ga 2p or Zn 2p shell and out of the cell, while the valence electrons relax, without spin, and the atoms and the other core electrons are held. That cost less the 1s level's depth is set against its mean over eight O, or two atoms of that metal, drawn at random from the perfect cell, and the difference is added to the initial-state shift. A defect's cell is aligned with the perfect one on the levels of the half of the atoms that lie furthest from the defect. The atoms described are any hydroxyl's O, the nearest metal to any H on metal and, where electrons are trapped, the nearby metal or pair of metals whose spheres gain most s electrons in r²SCAN. Beside an H, those must also match the metals that hold the electrons in our DFT code. If that leaves no O or no metal, the most changed one is added, which is that within 4 Å whose 1s level the defect moves most, up or down. In, Ga and Zn count as bonded to O within 2.65, 2.35 and 2.5 Å, and to H within 2.45, 2.2 and 2.25, and H to O within 1.3.", "film's_making": "The film is modelled by 8 cubic, periodic and stoichiometric cells of 180 atoms, with no surface and no hydrogen of their own. A learned potential cooled each from a melt, at 10 K/ps from 1,900 to 700 K, at no pressure. r²SCAN relaxed the cells to zero pressure, though a cube keeps a shear stress of about 1 GPa, and aged them: it put a vacancy (neutral, and +2) or a proton at each O, or a hydride beside each metal atom, relaxed, undid that and relaxed again, and kept any form that was over 0.04 eV lower with no O–O or metal–metal bond. A wider search can still find lower ones. A sputtered or ALD film isn't made so, and its structure may differ.", "known_errors": "An initial-state shift can have the wrong sign beside a defect: in our first 450 or so defects, r²SCAN's hole added 0.4 to 1.0 eV at a hydroxyl, and took 0.3 to 1.0 eV from a metal with trapped electrons, 0.2 ± 0.1 from a hydride's metal and 0.1 ± 0.2 from an O beside a vacancy. Beside a charged defect that was alone, with no free carriers, the shifts would be roughly 0.2 eV higher for each positive charge and lower for each negative one, which can be 100% of them, and that isn't added. The few drawn atoms leave the zero of the shifts with a hole unsure by about 0.04 eV, or 8% of a shift of 0.5 eV. In five defects' cells, a cutoff of 600 eV or four k-points moved r²SCAN's shifts by at most 0.01 eV, or 2% of their mean size. Between gases, such shifts were within about 5% of those of PySCF with all electrons, though each metal had only two or three gases. No larger cell was tried, and no second code has repeated a film.", "lab_check": "Against hydroxyls' measured O 1s shifts in eight crystalline hydroxides and oxyhydroxides, r²SCAN's were 14% (0.16 eV) off on average, mostly too small, which passes our bar of 25%. LAK's and HSE06's were 12% off. In amorphous InGaZnO₄, ZnGa₂O₄ and ZnAl₂O₄, seven separations of O 1s from a metal's line, less the same in that metal's own oxide, were 92% (0.23 eV) off in r²SCAN, which misses that bar, though the sources themselves scatter by 0.1 to 0.3 eV. The shifts of metal–metal bonds in GaSe and InSe had the right sign and were 33% too small, but are too few for a test. No shift at a vacancy or a hydride was checked.", "series": "XPS shifts: added H atoms in amorphous In–Ga oxide (In:Ga = 2:1)", "cell": {"name": "cell 5, site 170, from a later search", "atoms_with_no_defect": "In48 Ga24 O108", "side_Å": 13.2, "film's_density_g/cm³": 6.44}, "charge": "+1", "hydrogen_is": "a hydroxyl", "atoms_within_4_Å_of_the_defect_or_described_below,_by_their_numbers_in_this_cell,_xyz_in_Å": "H 180: 0.00 0.00 0.00; O 170: -0.10 -0.98 -0.05; O 81: -0.45 1.80 -0.15; Ga 68: -1.74 -1.65 0.65; In 9: 1.63 -2.10 -0.29; In 21: -2.32 1.24 -1.08; O 112: 2.13 1.01 -1.73; O 163: -0.95 1.02 -2.67; O 95: -2.94 -0.62 -0.37; O 113: 2.78 -0.87 0.94; O 129: -2.07 -0.54 2.21; Ga 60: 2.07 0.17 2.33; In 0: 0.58 2.45 -1.87; O 138: 0.72 -1.01 2.98; O 142: 0.77 1.66 2.78; In 27: -0.64 2.93 1.57; O 109: -1.73 -3.21 -0.42; Ga 70: -0.68 -0.55 -3.59; In 28: -0.78 0.44 3.70; O 91: 0.99 -1.38 -3.43; In 14: 3.36 1.94 -0.36; O 116: 3.07 1.78 1.72; O 84: -2.12 2.01 2.69", "about_this_form": ["The film doesn't go back once this defect is undone, so its changes include a lasting rearrangement."], "atoms": [{"line": "O 1s of atom 170", "is": "a hydroxyl's O", "neighbours_(and_how_many_O_each_metal_has)": "Ga at 1.90 Å (5 O), In at 2.08 Å (5 O); H at 0.987 Å", "from_the_defect_Å": 0.99, "in_the_perfect_film": "Ga at 1.92 Å (5 O), Ga at 1.94 Å (4 O), In at 2.06 Å (5 O)", "moved_from_there_Å": 0.51, "initial-state_shift_in_r²SCAN_eV": 0.99, "of_which_the_change_from_the_perfect_film_eV": 0.71, "shift_with_the_hole_eV": {"r²SCAN": 1.82, "LAK": 1.95, "HSE06": 1.85}}, {"line": "Ga 2p of atom 70", "is": "the most changed metal within 4 Å", "neighbours": "O at 1.80, 1.84, 1.87 and 1.94 Å; nearest metal Ga at 2.80 Å", "from_the_defect_Å": 3.7, "in_the_perfect_film": "O at 1.82, 1.85, 1.87 and 1.94 Å; nearest metal Ga at 3.16 Å", "moved_from_there_Å": 1.23, "initial-state_shift_in_r²SCAN_eV": 0.08, "of_which_the_change_from_the_perfect_film_eV": 0.19, "shift_with_the_hole_eV": {"r²SCAN": 0.07, "LAK": 0.06, "HSE06": 0.05}}], "other_atoms_within_4_Å": {"columns": "the atom (and its neighbours), its distance from the defect in Å, its initial-state shift in r²SCAN, and the change in that from the perfect film, in eV", "rows": ["O 81 (In3) 1.86 0.01 0.25", "Ga 68 (5 O) 2.49 -0.06 -0.11", "In 9 (5 O) 2.67 0.54 0.16", "In 21 (5 O) 2.84 -0.12 -0.05", "O 112 (In3) 2.92 -0.13 -0.01", "O 163 (In3Ga, was In2Ga) 3.01 0.20 0.16", "O 95 (In2Ga, was In3Ga) 3.03 -0.16 -0.05", "O 113 (In2Ga) 3.06 -0.16 0.01", "O 129 (In2Ga2) 3.07 -0.26 -0.13", "Ga 60 (5 O) 3.13 0.05 -0.11", "In 0 (6 O) 3.14 -0.01 0.08", "O 138 (InGa2) 3.23 0.02 -0.24", "O 142 (In3Ga) 3.33 0.21 -0.16", "In 27 (5 O) 3.38 -0.01 0.05", "O 109 (InGa2) 3.67 -0.36 0.29", "In 28 (7 O, was 6 O) 3.81 -0.01 0.10", "O 91 (In2Ga) 3.83 0.18 0.04", "In 14 (5 O) 3.90 -0.05 0.04", "O 116 (In2Ga2) 3.95 0.40 -0.08", "O 84 (In4) 3.97 -0.42 0.15"]}, "initial-state_shifts_in_r²SCAN_of_the_cell's_107_O_other_than_a_hydroxyl's": {"mean_change_from_the_perfect_film_of_the_12_within_4_Å_eV": 0.02, "greatest_eV": {"here": 0.95, "at_the_same_sites_in_the_perfect_film": 0.94}, "number_over_+0.8_eV": {"here": 4, "at_the_same_sites_in_the_perfect_film": 5}}, "rough_addition_to_the_shifts_beside_the_defect_if_it_were_alone,_with_no_background_or_free_carriers,_as_a_point_charge_in_the_film's_calculated_static_permittivity_eV": 0.17, "mean_seconds_for_one_hole_on_16_vCPUs,_with_the_last_two_starting_from_r²SCAN's_orbitals": {"the start in PBEsol": 300, "r²SCAN": 433, "LAK": 602, "HSE06": 2678}, "run_times": ["r²SCAN ground state, with core levels and field gradients, in VASP, 2 runs (180 to 181 atoms): 672 to 742 s each on 16 vCPUs (AMD EPYC).", "single points with a core hole in r²SCAN, then LAK, then HSE06, in VASP, 2 runs (181 atoms): 3,657 to 4,373 s each on 16 vCPUs (AMD EPYC, Intel Xeon).", "LAK ground state, with core levels and field gradients, in VASP (181 atoms): 830 s on 16 vCPUs (AMD EPYC).", "HSE06 ground state, with core levels and field gradients, in VASP (181 atoms): 3,369 s on 16 vCPUs (AMD EPYC)."]}